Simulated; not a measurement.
{"formula": "CaAg6Sn2", "space_group": "P4/mmm", "property": "orbital make-up of the electronic states", "method": {"name": "r²SCAN, with Löwdin's projections of the states", "program": "our DFT code", "known_error": "In our tests on 61 crystals, our DFT code and VASP agreed within 0.05 eV on a centre and 1 point on a share nine times in ten, but another choice of orbitals often changes a share by 10 to 60% of itself, and typically moves a centre by 0.1 eV, or by 0.3 for an early metal's d and 0.7 for a metal's p."}, "notes": ["Our DFT code projects the states on free atoms' orbitals, made orthogonal by Löwdin's method, and our own script averages over energy, so counts and shares are approximate.", "A shell's centre is the mean energy of the middle 80% of its filled states, over all its element's atoms, and its marks are the means around their 10% and 90% points. Its count includes its share of the bonds, so a formally empty shell has one too.", "Energies are from the Fermi level, and states are counted down to −12 eV, or −17 for Sn 5s and Sn 5p. A shell may have gaps between its marks, so its centre is a mean and needn't be a level. Weight in a distant band can pull a mark far out, and the centre too.", "Densities of states are of both spins, and are converged to about 5%, except beside narrow peaks and in dips. Those at the Fermi level are averaged over about 0.1 eV, so beside a steep edge they take in its tail.", "The empty d shell of Ca is projected on for the shares, and not for the counts.", "The d shell of Ca is wide enough to take in part of the neighbours' states, so its weight at the Fermi level can be too high.", "These states are calculated without spin–orbit coupling, which would split Sn 5p.", "The remaining notes are on the crystal's structure and ground state.", "r²SCAN puts grey tin, the reference for Sn, about 0.1 eV per atom too far below white tin, the metal (against the real difference in Mehl et al., arXiv:2010.07168). So a metal's formation energy can be about 0.1 eV too high for each Sn atom, as our fit to measured intermetallics also finds, with a wide scatter. That changes its energy above the hull only where elemental Sn is a competing phase."], "caution": "Some of these results are doubtful; see the notes after them.", "values": {"filled_shells": {"Ag 4d": {"electrons_per_atom": 9.9, "centre_eV": -4.88, "lower_mark_eV": -6.0, "upper_mark_eV": -3.7}, "Sn 5s": {"electrons_per_atom": 1.5, "centre_eV": -7.71, "lower_mark_eV": -9.5, "upper_mark_eV": -2.4}, "Sn 5p": {"electrons_per_atom": 3.5, "centre_eV": -2.71, "lower_mark_eV": -6.2, "upper_mark_eV": -0.5}}, "states_at_the_fermi_level_per_eV_per_atom": 0.27, "mean_states_per_eV_per_atom_in_ranges_from_the_fermi_level": {"−1.5 to 0 eV": 0.36, "−0.3 to 0 eV": 0.3, "0 to 0.3 eV": 0.27, "0 to 1.5 eV": 0.28}, "shares_at_the_fermi_level_percent": {"Sn 5p": 31, "Ca 3d": 10, "Ag 4d": 10, "Sn 5s": 6, "the rest": 42}, "states_at_the_fermi_level_per_eV_per_atom_of_its_element": {"Ca 3d": 0.26, "Ag 4d": 0.042, "Sn 5s": 0.069, "Sn 5p": 0.39}}, "structure": {"cell": {"a": 4.57, "c": 9.257}, "sites": [["Ca", "1a", 0, 0, 0], ["Ag", "1b", 0, 0, 0.5], ["Ag", "1d", 0.5, 0.5, 0.5], ["Ag", "4i", 0, 0.5, 0.3163], ["Sn", "2h", 0.5, 0.5, 0.1498]], "relaxed_in": "r²SCAN", "starting_structure": "a calculated one from the Alexandria database"}, "ground_state": {"method": "r²SCAN", "program": "our DFT code", "energy_above_hull_meV_per_atom": 58, "magnetic_order": "none"}, "notes_on_the_results": {"notes": ["Within 1.5 eV of the Fermi level the density of states, per eV and atom and averaged over about 0.1 eV, is highest (0.43) at −1.25 eV. Within 1.5 eV of the Fermi level it is lowest (0.25) at +0.65 eV.", "The rest of the states lies in shells that aren't named, such as most elements' outer s, or in no orbital, as between the atoms. At the Fermi level it is so large that the named shells are a poor description. Most metals' empty p shells aren't projected on, so their neighbours' counts and shares take in part of that weight."]}, "run_times": {"this_property": ["Our DFT code, r²SCAN single point with density of states, 2 runs (9 atoms, 256 k-points, 1,575-point k-mesh for the density of states): 18 to 19 s each on 16 vCPUs (AMD EPYC).", "Of these, the runs added for the analysis of the shells (methods run: r²SCAN) used 4.8 vCPU-minutes.", "Of these, the runs added for the analysis of the Fermi level (methods run: r²SCAN) used 5.1 vCPU-minutes.", "A calculation may also rest on runs that weren't added for it."]}}